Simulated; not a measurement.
{"formula": "Li4AmAs2", "space_group": "R-3m", "property": "optical response and colour of a metal", "method": {"name": "r²SCAN", "program": "dft", "known_error": "In our tests on 21 metals, its reflectance near 633 nm missed the measured one by 4 percentage points in the median, but by 19 to 28 in copper, TiN and AuAl₂, and in an earlier test by 38 in VN."}, "notes": ["The spectrum is that of independent particles, without local fields or spin–orbit coupling. The free electrons' damping isn't calculated, but taken as 0.1 eV. The transitions between bands are smeared by 0.1 eV, and their lifetimes, which would smooth peaks and dips, are left out.", "A reflectance is a flat surface's at normal incidence, and the colour is that of its mirror reflection in daylight. They and ε are means over polarisations. The film is free-standing and has that mean ε, and the sunlight is AM1.5G. The sphere is far smaller than the wavelength, and a value for a range is a mean over photon energy.", "These are the figures of the magnetic order that is given, and can change much with that order. The plasma energy and colour can be far off if the moments are false. Correlation, which makes the electrons of a narrow f band heavier, is left out, so the real plasma energies are probably lower. r²SCAN misplaces the f levels of Am, so the transitions from or to them are unreliable.", "The lowest plasmon is taken as the first energy at which ε₁ rises through zero with an ε₂ under 2, or under 5 if that zero is sharp. The strongest peak of energy loss can lie far higher. Over 8 eV ε₁ often grazes zero, so the plasmon can be many eV wide, and another zero could have counted. Its energy hasn't been tested against measurement.", "The remaining notes are on the crystal's structure and ground state.", "Nearly all the compounds of Am from which the hull is built are copies of like elements' compounds, so a missing competing phase is likelier than usual.", "A partly filled 5f shell has several states in r²SCAN, and a calculation can end in one that is up to 0.1 eV per atom above the lowest, with another gap and another ranking of the magnetic orders. In our tests, r²SCAN's volumes for metals with moments on americium ran from 4 to 15% too large. In our tests against measurement, r²SCAN bound trivalent americium too weakly, by about 0.8 eV for each Am atom, and tetravalent by 0.4. So it can make americium divalent where it really isn't.", "The ground state's moments on americium are the spins alone, without the orbital moments that spin–orbit coupling brings. In trivalent americium, the usual kind, the orbital moment cancels the spin, so americium may really have no moment.", "DFT can miss strong correlation in the 5f bands of americium, so the real states at the Fermi level may be quite different.", "r²SCAN can give a metal moments that are too large, or that the real one lacks, and can choose the wrong order."], "structure": {"cell": {"a": 4.343, "c": 23.509}, "sites": [["Li", "6c", 0, 0, 0.1377], ["Li", "6c", 0, 0, 0.4266], ["Am", "3a", 0, 0, 0], ["As", "6c", 0, 0, 0.2497]], "relaxed_in": "r²SCAN", "starting_structure": "a guess, made by putting other elements into another crystal's structure, with its cell estimated from like compounds, by learned potentials and a fit to DFT's volumes"}, "values": {"unscreened_plasma_energy_of_free_electrons_eV": 1.51, "least_unscreened_plasma_energy_over_polarisations_eV": 1.3, "polarisation_of_plasmon_and_onset": "across c", "lowest_plasmon_eV": 13.57, "interband_onset_eV": null, "reflectance_percent": {"450 nm": 33, "550 nm": 28, "633 nm": 23, "650 nm": 23}, "permittivity_at_633_nm": {"ε1": 7.6, "ε2": 2.1}, "interband_ε2": {"0.5 eV": 12, "0.75 eV": 9.0, "1 eV": 4.7, "1.25 eV": 3.8, "1.5 eV": 2.7, "2 eV": 2.0, "3 eV": 8.8, "5 eV": 8.2}, "colour_CIELAB": {"L*": 59, "a*": -4, "b*": -8, "C*": 9}, "sunlight_absorbed_by_an_opaque_piece_percent": 73, "daylight_through_a_10_nm_film_percent": 64, "width_of_hyperbolic_range_eV": 0.0, "absorption_of_a_small_sphere_in_water_um2_per_um3": {"400 to 700 nm": 5.9, "700 to 1350 nm": 5.6}, "mean_interband_ε2_from_800_to_2500_nm": 6.1}, "ground_state": {"method": "r²SCAN", "program": "dft", "energy_above_hull_meV_per_atom": 8, "magnetic_order": "ferromagnetic"}, "notes_on_the_results": {"notes": ["The free electrons' plasma energy is 1.51 eV (1.6 across c and 1.3 along c). The plasmon is given for light polarised across c, where the crystal conducts best. That polarisation's ε₁ first rises through zero at 0.68 eV, but with an ε₂ of 10 that is too damped to count as a plasmon. The lowest zero that is sharp, or has little loss, is the plasmon at 13.57 eV.", "Up to 8 eV, the mean ε₂ of the transitions between bands has local peaks of 11 at 3.8 eV and 9.3 at 5.8 eV. For light polarised across c, the ε₂ of the transitions between bands is already over 1 at 0.3 eV, the lowest energy that is looked at, so no onset is given. A clear window, in which it stays under 1 just above the plasmon, is looked for only where the plasmon lies under 5 eV.", "At 633 nm, depending on the polarisation, it reflects 21% across c and 27% along c, a contrast of 7 points by the unrounded values.", "Between 0.5 and 5 eV, a small sphere of it in water absorbs with its most prominent peak at 0.88 eV, where its cross-section for each volume is 8.1 μm² per μm³ and ε is 1.8 + 6.1i for the polarisation that absorbs most. By 5 eV that cross-section has risen further, to 47. The sphere's plasmon needs ε₁ near −3.5 and a small ε₂.", "From 4.87 eV to 5.41 eV, ε₁ is negative for one polarisation and positive for another, and that is the widest of several such stretches. But to count as hyperbolic it has to be larger in size than ε₂ in both, and no such range is 0.05 eV wide. Within that stretch it comes nearest at 5.16 eV, where ε is 1.9 + 7.8i across c and −0.84 + 7.9i along c.", "The remaining notes are on the crystal's structure and ground state.", "Spin–orbit coupling takes the ground state's density of states at the Fermi level from 0.17 to 0.38 per eV per atom."]}, "run_times": {"this_property": ["r²SCAN single point with independent-particle optics (7 atoms, 864 k-points, 50 empty bands, k·p interpolation between the k-points, spin-polarised): 4.4 min on 16 vCPUs (Intel Xeon)."]}}